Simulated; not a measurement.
{"formula": "Ca3Mn2Cu2P4", "space_group": "P-3m1", "property": "altermagnetism and spin splitting", "method": {"name": "r²SCAN", "program": "dft", "known_error": "Its classing of a given order agreed with a second analysis for all 137 antiferromagnets in our tests, so it is as sure as the calculated order and structure."}, "notes": ["The remaining notes are on the crystal's structure and ground state.", "r²SCAN can give a metal moments that are too large, or that the real one lacks, and can choose the wrong order."], "caution": "The crystal's structure or ground state is in some doubt; see the notes after the results.", "structure": {"cell": {"a": 4.024, "c": 14.734}, "sites": [["Ca", "1a", 0, 0, 0], ["Ca", "2c", 0, 0, 0.2672], ["Mn", "2d", "1/3", "2/3", 0.4418], ["Cu", "2d", "1/3", "2/3", 0.8654], ["P", "2d", "1/3", "2/3", 0.1335], ["P", "2d", "1/3", "2/3", 0.6091]], "relaxed_in": "r²SCAN", "starting_structure": "a calculated one from the Alexandria database"}, "values": {"is_altermagnet": false, "largest_spin_moment_within_a_sphere_μB": 3.81}, "ground_state": {"method": "r²SCAN", "program": "dft", "energy_above_hull_meV_per_atom": 0, "magnetic_order": "antiferromagnetic"}, "notes_on_the_results": {"notes": ["In the calculated order, spins are opposed in 2/3 of the Mn–Mn pairs at 2.89 Å and in 2/3 at 4.02 Å. The real crystal's pattern can be another.", "It isn't an altermagnet, since a translation takes one spin's atoms to the other's, which makes the two spins' bands the same at every k-point. None of the orders that were searched is one.", "The remaining notes are on the crystal's structure and ground state.", "In its magnetic order, a distortion shifts atoms by up to 0.03 Å, which is averaged out in the structure that is given.", "The ground state's bands, in r²SCAN, touch or overlap only slightly, and that functional can close a real gap."]}}